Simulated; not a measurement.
{"formula": "TlScS2", "space_group": "P6_3/mmc", "property": "Seebeck coefficient against doping and temperature", "of": {"carriers": "holes"}, "method": {"name": "Boltzmann equation at a constant relaxation time, on HSE06's bands with spin–orbit coupling, as our own script fitted them to its levels and r²SCAN's", "program": "The DFT code and BoltzTraP2 26.3.1", "known_error": "In our tests on 16 doped crystals with gaps under 1 eV in r²SCAN, it missed 66 measured coefficients by 20 μV/K in the median, and nine in ten by under 70. Our checks add no k-points between the lines that a note describes, so a value can occasionally be off by several times what they show, above all where many bands cross near an edge, as in a supercell."}, "notes": ["Each mass is that of one parabolic band with as many holes and the same conductivity or Seebeck coefficient.", "The values without an axis are for grains of all orientations side by side.", "While one sign of carrier conducts, the coefficient depends on how the relaxation time changes with energy, and not on its length. The second set of values has scattering in proportion to the density of states, which in doped crystals missed measurements by more, nearly always falling short, and sometimes had the wrong sign.", "The highest power factor is sought among the dopings of 10¹⁷ to 10²¹ per cm³ that give the coefficient the carriers' own sign, and leave the Fermi level within 0.5 eV of the gap.", "Doping only moves the Fermi level in the static crystal's bands, which is crude at 10²¹ per cm³. Phonon drag and polarons are left out, and whether the crystal can be so doped or so heated isn't calculated.", "The remaining notes are on the crystal's structure and ground state.", "With spin–orbit coupling a gap in r²SCAN is usually too narrow, so it needn't be nearer the real one than the gap without."], "caution": "Some of these results are doubtful; see the notes after them.", "structure": {"cell": {"a": 3.785, "c": 14.961}, "sites": [["Tl", "2c", "1/3", "2/3", 0.25], ["Sc", "2a", 0, 0, 0], ["S", "4f", "1/3", "2/3", 0.5945]], "relaxed_in": "r²SCAN", "starting_structure": "a calculated one from the Materials Project"}, "values": {"net_doping_per_cm3": [1e+18, 1e+19, 1e+20, 1e+21], "seebeck_coefficient_microvolt_per_K": {"300 K": [384, 194, 61, null], "600 K": [474, 279, 112, null], "900 K": [527, 332, 152, null]}, "seebeck_coefficient_with_scattering_by_density_of_states_microvolt_per_K": {"300 K": [340, 154, 36, null], "600 K": [425, 231, 73, null], "900 K": [475, 280, 104, null]}, "seebeck_coefficient_by_axis_microvolt_per_K": {"a": {"300 K": [389, 200, 65, null], "600 K": [483, 288, 120, null], "900 K": [538, 344, 163, null]}, "c": {"300 K": [382, 192, 58, null], "600 K": [470, 275, 107, null], "900 K": [522, 326, 145, null]}}, "conductivity_over_relaxation_time_1e18_per_ohm_m_s": {"300 K": [0.083, 0.82, 7.3, null], "600 K": [0.078, 0.77, 7.1, null], "900 K": [0.073, 0.73, 6.8, null]}, "conductivity_over_relaxation_time_by_axis_1e18_per_ohm_m_s": {"a": {"300 K": [0.038, 0.38, 3.7, null], "600 K": [0.037, 0.37, 3.7, null], "900 K": [0.037, 0.37, 3.6, null]}, "c": {"300 K": [0.17, 1.7, 14, null], "600 K": [0.16, 1.6, 14, null], "900 K": [0.15, 1.4, 13, null]}}, "undoped_seebeck_coefficient_microvolt_per_K": {"600 K": 575, "900 K": 392}, "undoped_seebeck_coefficient_with_scattering_by_density_of_states_microvolt_per_K": {"600 K": 1061, "900 K": 712}, "undoped_seebeck_coefficient_by_axis_microvolt_per_K": {"a": {"600 K": 60, "900 K": 33}, "c": {"600 K": 969, "900 K": 687}}, "undoped_conductivity_over_relaxation_time_1e18_per_ohm_m_s": {"600 K": 3.7e-05, "900 K": 0.0041}, "undoped_conductivity_over_relaxation_time_by_axis_1e18_per_ohm_m_s": {"a": {"600 K": 2.4e-05, "900 K": 0.0028}, "c": {"600 K": 6.3e-05, "900 K": 0.0067}}, "undoped_carriers_of_each_sign_per_cm3": {"600 K": 370000000000000.0, "900 K": 4.3e+16}, "fermi_level_below_the_valence_band_top_eV": {"300 K": [-0.05, 0.02, 0.17, null], "600 K": [-0.16, -0.03, 0.15, null], "900 K": [-0.29, -0.1, 0.13, null]}, "conductivity_mass_in_electron_masses": {"300 K": [0.34, 0.34, 0.39, null], "600 K": [0.36, 0.37, 0.4, null], "900 K": [0.39, 0.39, 0.41, null]}, "seebeck_mass_in_electron_masses": {"300 K": [0.43, 0.43, 0.44, null], "600 K": [0.43, 0.43, 0.44, null], "900 K": [0.44, 0.44, 0.45, null]}, "highest_power_factor_over_relaxation_time_1e10_W_per_m_K2_s": {"300 K": 3.4, "600 K": 9.0, "900 K": 16}, "doping_at_that_power_factor_per_cm3": {"300 K": 2e+19, "600 K": 7e+19, "900 K": 1e+20}, "seebeck_coefficient_at_that_power_factor_microvolt_per_K": {"300 K": 139, "600 K": 138, "900 K": 144}, "gap_of_these_bands_eV": 1.27}, "ground_state": {"method": "r²SCAN", "program": "dft", "energy_above_hull_meV_per_atom": 0, "magnetic_order": "none"}, "notes_on_the_results": {"notes": ["The bands are r²SCAN's, corrected by a fit to HSE06's own levels at 40 k-points. Near the edges the fit misses a point that is left out of it by about 5 meV, on average.", "The bands have a gap of 1.27 eV.", "The sums count the calculated bands' states within 1.2 eV of the band edges, with BoltzTraP2's limit on the Fermi function's argument (fd._FD_XMAX) set to 60. For the second set, our script finds the mean squared velocity at each energy in bins of 0.005 meV, on up to eight randomly shifted k-meshes.", "BoltzTraP2 interpolated the bands from 230 k-points that symmetry leaves distinct, and misses further points near the edges by about 1 meV. The crystal's lattice planes lie up to 15.0 Å apart, so each k-point near a band edge was put on a line of 12 across the zone, at right angles to those planes. As a check, the sums were repeated with lines of half as many, and with a Fourier series that is smoother from one line to the next, each time with other random shifts. That changes the given tables of Seebeck coefficients and conductivities by 4% or less, with a coefficient's size taken as at least 86 μV/K and at most 500.", "The undoped values hang on the gap, and the coefficient above all on the assumption that electrons and holes have the same relaxation time. At 600 and 900 K they hold only for a perfect crystal, since a real one's defects can outnumber so few carriers. At 300 K so few carriers cross the gap that they aren't given.", "A null Seebeck coefficient at one doping is where the Fermi level would lie over 0.5 eV beyond the gap, which wasn't calculated.", "The remaining notes are on the crystal's structure and ground state.", "Without spin–orbit coupling, a narrow gap in r²SCAN of a compound of Sb, Te, Hg or Tl can be too wide as well as too narrow."]}, "run_times": {"this_property": ["r²SCAN+SOC single point with band energies, 2 runs (8 atoms, 72 k-points): 10 s (bands at 28 k-points) and 18 s (bands at 102 k-points) on 16 vCPUs (AMD EPYC).", "r²SCAN+SOC single point with band energies, 3 runs (8 atoms, 72 k-points): from 16 s (bands at 10 k-points) to 23 s (bands at 13 k-points) on 4 vCPUs (Intel Xeon), summing to 59 s.", "Gaussian-process model of a hybrid's correction to the bands, 3 runs: 1 s each on 4 vCPUs (Intel Xeon), summing to 3 s.", "HSE06+SOC single point with band energies, 2 runs (8 atoms, 50 k-points, light settings): 88 s (bands at 12 k-points) and 98 s (bands at 18 k-points) on 16 vCPUs (AMD EPYC).", "r²SCAN+SOC single point with band energies (8 atoms, 72 k-points, bands at 133 k-points): 38 s on 16 vCPUs (Intel Xeon).", "BoltzTraP2, band interpolation and Boltzmann transport, 3 runs (8 atoms, 10 bands): from 11 s (152 irreducible k-points) to 23 s (230 irreducible k-points) on 4 vCPUs (AMD EPYC), summing to 46 s.", "Together these used 74 vCPU-minutes."]}}